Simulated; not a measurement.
{"formula": "Ag3BiTe4", "space_group": "C2/m", "property": "surface energy and work function", "of": {"face": "(1 0 0)", "terminations": ["Te, with 2 Ag at 0.12 Å beneath it as cut", "AgBiTe2, with Te at 2.82 Å beneath it as cut"]}, "method": {"name": "r²SCAN+rVV10 on a slab", "program": "dft", "known_error": "In our r²SCAN tests, work functions were 0.2 eV too low on average and up to 0.7 (37 faces of 16 crystals), and five elements' mean surface energies within 21% of measurement; compounds' are untested."}, "notes": ["The surface stress is rough: in our test on one face of a metal, it went from 0.8 to 1.9 N/m with the mesh and the thickness.", "The cut breaks 8.1 Ag–Te (2.85 to 2.94 Å) and 2.7 Bi–Te (3.08 Å) bonds per nm², for the two new faces together.", "The slab's two sides differ, so its energy and stress are their means, and any pair of numbers is in the order of the terminations.", "The slab is bare and stoichiometric. A learned potential (PET-OMat) chose its cut and starting positions, from which r²SCAN+rVV10 relaxed it, with its middle held. A reconstruction may have been missed, and no other thickness was tried.", "The values leave out spin–orbit coupling."], "values": {"mean_surface_energy_J_per_m2": 0.47, "work_function_eV": [5.18, 4.7], "mean_tensile_surface_stress_averaged_over_directions_N_per_m": 1.0, "outer_atoms_move_out_from_slab_middle_A": [{"Te": 0.05}, {"Ag": -0.05, "Bi": -0.04, "Te": 0.02}]}, "structure": {"cell": {"a": 11.751, "b": 8.453, "c": 4.378, "beta": 89.91}, "sites": [["Ag", "2a", 0, 0, 0], ["Ag", "4f", 0.25, 0.25, 0.5], ["Bi", "2b", 0, 0.5, 0], ["Te", "4h", 0, 0.2375, 0.5], ["Te", "4i", 0.24, 0, 0.9053]], "relaxed_in": "r²SCAN+rVV10", "starting_structure": "a calculated one from the Alexandria database", "slab": {"atoms": 24, "thickness_A": 17.6, "surface_cell": {"a": 4.38, "b": 8.45, "gamma": 90.0}}}, "ground_state": {"method": "r²SCAN+rVV10", "program": "dft", "energy_above_hull_meV_per_atom": 42, "magnetic_order": "none"}, "notes_on_the_results": {"notes": ["Another cut of this face gives 0.53 J/m²."]}, "run_times": {"this_property": ["The learned potential PET-OMat, first guess at the structure, which DFT may not use (8 atoms): 9 s on 4 vCPUs (Intel Xeon).", "The learned potential PET-OMat, screening and relaxations of candidate slabs, 3 runs (at most 112 atoms): from 96 s (1 face) to 3.8 min (13 faces) on 16 vCPUs, summing to 7.2 min.", "r²SCAN+rVV10 relaxation in a fixed cell (32 atoms, 25 k-points, cell with vacuum, 6 steps): 6 s on one H100 GPU.", "r²SCAN+rVV10 relaxation in a fixed cell (48 atoms, 15 k-points, cell with vacuum, 8 steps): 3.2 min on 16 vCPUs (AMD EPYC).", "r²SCAN+rVV10 single point, 5 runs: from 23 s (8 atoms, 1,092 k-points) to 2.1 min (48 atoms, 32 k-points, cell with vacuum) on 16 vCPUs (AMD EPYC), summing to 5.9 min.", "r²SCAN+rVV10 relaxation in a fixed cell, 4 runs (cell with vacuum): from 59 s (24 atoms, 45 k-points, 5 steps) to 2.4 min (48 atoms, 20 k-points, 6 steps) on 16 vCPUs (AMD EPYC), summing to 6.6 min.", "r²SCAN+rVV10 single point, 6 runs: from 25 s (8 atoms, 960 k-points) to 79 s (48 atoms, 35 k-points, cell with vacuum) on 16 vCPUs (AMD EPYC), summing to 5.5 min.", "Together these used 7.6 vCPU-hours and 6 s of an H100.", "These runs were for 6 cuts of its faces together."]}}